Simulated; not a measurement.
{"property": "capture of carriers at a defect's level", "host": "α-Al₂O₃", "formula": "Al2O3", "space_group": "R-3c", "defect": "an interstitial Rh", "symbol": "Rh_i", "level": "(0/-1)", "series": ["Capture at the levels of Rh_i in α-Al₂O₃", "Capture at the (0/-1) level of Rh_i in α-Al₂O₃, alone and with a neighbouring defect", "Capture at the (0/-1) level of interstitials in α-Al₂O₃", "Capture at the (0/-1) level of interstitial Rh, in several hosts"], "method": "Every value is calculated by DFT, and not measured, in our plane-wave PAW DFT code. Each is under its method's name: the screened hybrid HSE06; DD-r²SCAN, which is r²SCAN with a share of 1/ε∞ = 0.322 of unscreened exact exchange; the middle-range hybrid HISS; or plain r²SCAN, whose gap is too narrow. The cell has 190 sites, on r²SCAN's lattice, with one mean-value k-point and smooth cutoffs centred on 510 eV (HSE06 and HISS) and 540 eV (DD-r²SCAN and r²SCAN). Each charge's start came from a search of many sites, shapes and spins in r²SCAN and HSE06. HSE06 relaxed those starts. To find two states that a downhill path joins, one charge's structure is then given the other charge and relaxed. Each method relaxed both states at those spins, and followed each along the line through the minima, with closed shells kept unpolarised. Lower electronic states were searched for at both minima's structures, and not at the other points. The points take a looser SCF tolerance than the default, which moved a test's energy by under 0.2 meV. Where the carrier leaves its orbital on the defect, the difference of the two curves is extended as a straight line. Levels have Kumagai and Oba's correction (Phys. Rev. B 89, 195205), and count from that method's own band edges. The ions beyond the cell are added, as a second vibration that a point charge displaces, to the relaxation energies, Huang–Rhys factors, light, barriers and cross-sections. Cross-sections follow Alkauskas, Yan and Van de Walle (Phys. Rev. B 90, 075202), on each method's anharmonic curves. All take HSE06's electron–phonon coupling with the bands within 26 meV of the edge, uncorrected for the cell's charge, and a point charge's Sommerfeld factor at HSE06's harmonic mean mass. That analysis is by our own code. There is no spin–orbit coupling, dispersion term, vibrational entropy or narrowing of the gap by vibrations.", "lab_check": {"result": "This kind missed most of the marks that were set before it was compared with measurements. Only its levels passed. The figures are HSE06's, mostly for Si, Ge and GaN, and no gate oxide or silicon nitride was checked.", "levels": "Passed in HSE06 and DD-r²SCAN, and missed in the other two. 55 of 57 were found, and missed by 0.13 eV on average (10% of the gap), and by up to 0.67. DD-r²SCAN's missed by 0.13, HISS's by 0.18 and r²SCAN's by 0.28. Differences within a host missed by 0.14 eV, which is 90% of their mean size, though those over 0.2 eV had the right sign in 93% of pairs. The only three in oxides (Ga₂O₃ and ZnO) were all about 0.4 eV too shallow (34 to 71% of their depth). HSE06's gaps of GaN and AlN are 8% too narrow, and the other hybrids' 5 to 16% too wide. Oxides' gaps may be further off.", "relaxation_energies": "Missed. 20 were too large by 0.17 eV on average (53% of the measured mean), as an offset and not a factor, and the other hybrids' were larger still. In GaN about 0.07 eV of that comes from how the measured ones are defined. Changes within a host were good to 28%, and those over 0.1 eV had the right sign in 96% of pairs. Ten phonon energies were 37% too low, largely as they leave out the ions beyond the cell.", "light": "Missed. All 16 energies were too low, by 0.45 eV on average (17%; DD-r²SCAN's missed by 12% and HISS's by 11%) and by up to 1.3 in ZnO, though changes over 0.2 eV within a host all had the right sign. Ten widths in GaN were within 11% on average, but their order was unreliable.", "cross_sections": "Missed badly. 30 of 44 got a value. The 16 that release under three times their relaxation energy were off by a median factor of 10, and by up to 10⁵. The other 14 were off by a median factor of about 6,000, and by up to 10¹⁰ or more, nearly all too low, as were all 7 at attractive centres.", "barriers": "Missed. The cross-sections' own had a value for only 11, which missed by 0.02 eV on average, or as much as their size. Of the 16 classical barriers on the curves, 8 were under 0.1 eV, and the rest were 0.12 to 2.3 eV. So a high barrier or a small cross-section here doesn't show that the real capture is slow."}, "known_error": "A random sample, of 69 levels of 25 defects, was repeated in HSE06 in a cell about twice as large, at one k-point. In gaps over 2 eV the levels moved by 0.3% of the gap on average, the relaxation energies by 1.5% of their mean and the barriers by 5% of theirs. In narrower gaps those were 1.3%, 7% and 27%, the last mostly in a few cases. Cross-sections typically moved under twofold, but at worst by over 10⁵ (in Ge). By the later, fuller set of those repeats, about one in nine distances between the minima, and one in seven Huang–Rhys factors, moved by 10% or more. Searching 26 crossings in all coordinates changed their barriers by about 20% of their mean, and lowered 5 by over 0.1 eV. In a small cell, VASP's HSE06 repeated 172 sums of the two relaxation energies to 0.3% of their mean in the wider gaps, and to 0.5% in the narrower. In one more it ended in another electronic state, and was 55% higher. A barrier that rests on an extended curve is rough. Searching 47 defects again, with three times the random moves, found a state that was over 0.1 eV lower at 5 of their 154 stable charges (3%), all in oxides.", "definitions": "Q is the mass-weighted distance along the straight line from the higher charge's minimum (x = 0) to the lower's (x = 1). A charge's relaxation energy is its energy at the other's structure above its own minimum. Its phonon energy is from the cell's curvature along Q about that minimum, and its Huang–Rhys factor counts the phonons in its relaxation. A barrier on the curves is the least classical energy at which the two states meet, with the carrier at its band's edge. Tunnelling or a crossing off the line can make a real activation energy far lower, and a repulsive centre's field adds to it. Marcus's is (released − λ)²/4λ, for the mean relaxation energy λ, where the two are within twofold. A capture is inverted if it releases more than the final charge's relaxation energy. Light's energies are vertical ones, between the level and that band's edge. They're given where they lie in the gap and both charges keep the carrier on the defect, and don't show that it glows. A width is at half height, for a Gaussian. It takes one vibration along the line for all those in the cell, and so is narrower than they would give wherever soft and stiff ones both take part. A cross-section is for direct capture by many phonons alone, into one final structure, and is the coefficient over √(3kT/m), with the density-of-states mass. It leaves out capture through excited or hydrogen-like states, other vibrations, Auger capture and light, so a real one can be far larger. The carrier is taken to be in its band, though many oxides trap holes by themselves. A host's atom between the sites, with an empty site beside it, has sometimes just swung aside by about 1 Å, with its bonds whole. A small v is a vacancy.", "notes_with_values_in_HSE06_unless_they_name_another_method": ["Some of these results are doubtful; see the notes after them."], "band_gap_eV": {"HSE06": 8.11, "DD-r²SCAN": 10.15, "HISS": 9.45, "r²SCAN": 7.15}, "level_above_valence_band_eV": {"HSE06": 5.85, "DD-r²SCAN": 7.17, "HISS": 6.8, "r²SCAN": 4.97}, "distance_between_the_minima_u½Å": {"HSE06": 8.75, "DD-r²SCAN": 9.76, "HISS": 9.52, "r²SCAN": 8.87}, "longest_move_of_an_atom_Å": {"HSE06": 0.7, "DD-r²SCAN": 0.78, "HISS": 0.76, "r²SCAN": 0.71}, "part_of_each_relaxation_energy_from_ions_beyond_the_cell_eV": 0.39, "states": [{"charge": 0, "net_spin_μB": 1, "structure_in_HSE06": "One Rh lies between the sites, with 6 O at 2.03 to 2.54 Å and 4 Al at 2.16 to 2.59 Å. Of the host's other atoms, these have drawn apart: Al–O from 1.86 to 2.43 Å.", "relaxation_energy_eV": {"HSE06": 1.98, "DD-r²SCAN": 2.21, "HISS": 2.18, "r²SCAN": 1.93}, "phonon_energy_meV": {"HSE06": 21, "DD-r²SCAN": 23, "HISS": 23, "r²SCAN": 21}, "Huang_Rhys_factor": {"HSE06": 78.0, "DD-r²SCAN": 83.0, "HISS": 83.0, "r²SCAN": 76.0}}, {"charge": -1, "net_spin_μB": 0, "structure_in_HSE06": "One O lies between the sites, with 4 Al at 1.85 to 2.31 Å, 1 Rh at 1.99 Å and 2 O at 2.17 to 2.34 Å. One Rh lies between the sites, with 5 O at 1.99 to 2.55 Å and 4 Al at 2.17 to 2.58 Å. A 4-fold site of O is empty, 1.09 Å from the O and 1.02 Å from the Rh. Those two atoms are 1.99 Å apart.", "relaxation_energy_eV": {"HSE06": 1.85, "DD-r²SCAN": 1.97, "HISS": 1.94, "r²SCAN": 1.87}, "phonon_energy_meV": {"HSE06": 26, "DD-r²SCAN": 29, "HISS": 29, "r²SCAN": 26}, "Huang_Rhys_factor": {"HSE06": 60.0, "DD-r²SCAN": 58.0, "HISS": 58.0, "r²SCAN": 60.0}}], "electron_capture": {"reaction": "Rh_i(0) + e⁻ → Rh_i(-1)", "centre": "neutral", "energy_released_eV": {"HSE06": 2.26, "DD-r²SCAN": 2.98, "HISS": 2.65, "r²SCAN": 2.19}, "barrier_on_the_curves_eV": {"HSE06": 0.09, "DD-r²SCAN": "not found, as the level stops moving", "HISS": "not found, as the level stops moving", "r²SCAN": 0.05}, "Marcus's_barrier_eV": {"HSE06": 0.02, "DD-r²SCAN": 0.1, "HISS": 0.04, "r²SCAN": 0.01}, "emitted_light_eV": {"HSE06": 0.41, "DD-r²SCAN": 1.01, "HISS": 0.71, "r²SCAN": 0.32}, "its_width_at_0_K_eV": {"DD-r²SCAN": 0.5, "HISS": 0.5}, "absorbed_light_that_frees_the_carrier_eV": {"HSE06": 4.24, "DD-r²SCAN": 5.18, "HISS": 4.83, "r²SCAN": 4.12}, "doubts_on_the_cross_section": "With the coupling at Rh_i(0) instead, HSE06 gives 3.2e-17 cm².", "direct_multiphonon_cross_section_at_300_K_cm²": {"HSE06": 1.4e-14, "r²SCAN": 2.6e-14}, "in_HSE06": {"coupling_eV_per_u½Å": 0.026, "coupling_taken_at": "Rh_i(-1)", "Sommerfeld_factor_at_300_K": 1.0, "coefficient_at_300_K_cm³_per_s": 2.6e-07, "cross_section_cm²": {"150 K": 1.9e-14, "450 K": 1.3e-14}, "its_activation_energy_near_300_K_eV": -0.01}}, "hole_capture": {"reaction": "Rh_i(-1) + h⁺ → Rh_i(0)", "centre": "attractive", "energy_released_eV": {"HSE06": 5.85, "DD-r²SCAN": 7.17, "HISS": 6.8, "r²SCAN": 4.97}, "barrier_on_the_curves_eV": {"HSE06": "over 2.5", "DD-r²SCAN": "over 2.5", "HISS": "over 2.5", "r²SCAN": "not found, as too few points count"}, "Marcus's_barrier_eV": {"HSE06": 2.03, "DD-r²SCAN": "over 2.5", "HISS": "over 2.5", "r²SCAN": 1.24}, "emitted_light_eV": {"HSE06": 3.88, "DD-r²SCAN": 4.96, "HISS": 4.61, "r²SCAN": 3.03}, "its_width_at_0_K_eV": {"HSE06": 0.56, "DD-r²SCAN": 0.56, "HISS": 0.56, "r²SCAN": 0.55}, "absorbed_light_that_frees_the_carrier_eV": {"HSE06": 7.7, "DD-r²SCAN": 9.14, "HISS": 8.74, "r²SCAN": 6.83}, "doubts_on_the_cross_section": "An attractive centre often captures much faster through its hydrogen-like states.", "direct_multiphonon_cross_section_at_300_K_cm²": {"HSE06": "under 1e-24", "DD-r²SCAN": "under 1e-24", "HISS": "under 1e-24"}, "in_HSE06": {"coupling_eV_per_u½Å": 0.0092, "coupling_taken_at": "Rh_i(0)", "Sommerfeld_factor_at_300_K": 15.0}}, "agreement_between_methods": {"the_level_lies": {"in the gap's upper half": "HSE06, DD-r²SCAN, HISS and r²SCAN"}, "the_electron's_capture_is": {"inverted": "HSE06, DD-r²SCAN, HISS and r²SCAN"}, "the_hole's_capture_is": {"inverted": "HSE06, DD-r²SCAN, HISS and r²SCAN"}, "range_of_λ_among_the_hybrids_as_percent_of_its_mean": 9}, "atoms_in_HSE06": {"orbital_that_takes_the_carrier": "By Löwdin's projections at x = 0.5 and one k-point, which can make like atoms differ, it has 73% on Rh1 (mostly d) and 7% on O2 (mostly p), and 0% on the half of the atoms that is furthest from the defect.", "bonds_and_near_distances_that_change_most_Å_from_0_to_-1": ["O3–Al4 2.930 → 2.053", "Al1–O1 2.426 → 1.919", "O6–Rh1 2.545 → 3.002", "Al1–Rh1 2.161 → 2.581", "O2–Al3 2.092 → 2.500", "Al2–O3 1.910 → 2.307"], "columns": "atom | place at x = 0, in Å from the defect's middle | move to x = 1, in Å | moments at x = 0 and 1, in μB | Bader charges likewise", "nearest_atoms": ["Rh1 | 0.00 0.00 0.00 | 0.18 -0.48 -0.47 | 0.78 0.00 | -0.30 -0.95", "O1 | 1.70 0.43 1.03 | -0.38 0.04 0.03 | 0.05 0.00 | -1.60 -1.67", "O2 | -1.25 -1.35 1.02 | -0.03 0.20 0.19 | 0.06 0.00 | -1.62 -1.67", "Al1 | -0.51 0.45 2.05 | 0.10 -0.11 -0.15 | -0.01 0.00 | 2.52 2.58", "O3 | 0.45 -1.35 -1.67 | -0.21 -0.37 -0.37 | 0.00 0.00 | -1.64 -1.55", "O4 | 0.45 1.83 -1.26 | -0.07 0.10 -0.02 | 0.05 0.00 | -1.67 -1.71", "Al2 | -0.38 0.25 -2.30 | -0.08 0.21 -0.02 | 0.01 0.00 | 2.57 2.53", "O5 | -2.04 0.18 -1.26 | -0.06 0.06 -0.02 | 0.04 0.00 | -1.69 -1.71", "O6 | -1.41 1.85 1.03 | 0.12 -0.15 -0.07 | -0.01 0.00 | -1.72 -1.73", "Al3 | -0.35 -2.52 -0.47 | -0.05 -0.13 -0.11 | 0.00 0.00 | 2.58 2.53", "Al4 | -0.35 -2.46 -4.26 | 0.08 0.15 0.32 | 0.00 0.00 | 2.59 2.59"]}, "curves_in_HSE06": {"columns": "x | Q in u½Å | the cell's energy in eV above its own minimum, of Rh_i(0) | of Rh_i(-1). Brackets mark a point that the curve leaves out, as one charge's electrons are changing their state there or before it, and a dash one that wasn't obtained.", "points": ["-0.65 | -5.71 | 2.621 | 4.204", "-0.50 | -4.34 | 1.419 | 3.125", "-0.34 | -2.99 | 0.623 | 2.353", "-0.21 | -1.83 | 0.216 | 1.893", "0.00 | 0.00 | 0.000 | 1.452", "0.17 | 1.46 | 0.098 | 1.249", "0.33 | 2.91 | 0.316 | 1.062", "0.50 | 4.37 | 0.558 | 0.797", "0.67 | 5.83 | 0.801 | 0.454", "0.83 | 7.29 | 1.105 | 0.139", "1.00 | 8.75 | 1.583 | 0.000", "1.18 | 10.28 | 2.427 | 0.214", "1.29 | 11.26 | 3.229 | 0.633", "1.41 | 12.32 | 4.438 | 1.444", "1.52 | 13.32 | 5.999 | 2.657"]}, "host_crystal": {"primitive_cell_Å": ["-4.7596 0.0000 0.0000", "2.3798 -4.1219 0.0000", "-2.3798 1.3740 4.3321"], "supercell_matrix": [[-2, -3, -1], [0, 2, -1], [3, 0, -1]], "nearest_image_Å": 12.7, "means_over_directions_in_r²SCAN": {"optical_permittivity": 3.1, "static_permittivity": 10.1, "mean_longitudinal_optical_phonon_meV": 108}, "masses_of_one_band_and_valley_in_HSE06": {"electron": {"density_of_states": 0.38, "harmonic_mean": 0.38}, "hole": {"density_of_states": 2.1, "harmonic_mean": 0.9}}}, "notes_on_the_results": {"notes_with_values_in_HSE06_unless_they_name_another_method": ["In HSE06, DD-r²SCAN, HISS and r²SCAN an atom moves by over 0.6 Å, so one straight vibration describes the change only roughly.", "In DD-r²SCAN and HISS the level stops moving along the line before it reaches the conduction band. An excited state, which an extended curve may follow, or other motions could still take it there, so this doesn't show that electrons are captured slowly."]}, "run_times": ["HSE06 relaxation and search for lower electronic states in our DFT code, 3 runs (191 atoms): 21 to 33 s each on one H200.", "HSE06 in our DFT code: both charges' relaxations, the points of both curves, and the searches for lower electronic states (191 atoms): 160 s on one H200.", "HSE06 relaxation of the perfect supercell, and band edges in the primitive cell, in our DFT code (190 atoms): 22 s on one H200.", "HSE06 electron–phonon couplings with the band edges in our DFT code (191 atoms): 95 s on one H200.", "DD-r²SCAN in our DFT code: both charges' relaxations, the points of both curves, and the searches for lower electronic states (191 atoms): 254 s on one H200.", "DD-r²SCAN relaxation of the perfect supercell, and band edges in the primitive cell, in our DFT code (190 atoms): 14 s on one H200.", "HISS in our DFT code: both charges' relaxations, the points of both curves, and the searches for lower electronic states (191 atoms): 247 s on one H200.", "HISS relaxation of the perfect supercell, and band edges in the primitive cell, in our DFT code (190 atoms): 28 s on one H200.", "r²SCAN in our DFT code: both charges' relaxations, the points of both curves, and the searches for lower electronic states (191 atoms): 1,031 s on 32 vCPUs (AMD EPYC).", "r²SCAN relaxation of the perfect supercell, and band edges in the primitive cell, in our DFT code (190 atoms): 12 s on 32 vCPUs (AMD EPYC)."]}